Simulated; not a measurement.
{"formula": "Ag2CdSiTe4", "space_group": "I-42m", "property": "Seebeck coefficient against doping and temperature", "of": {"carriers": "holes"}, "method": {"name": "Boltzmann equation at a constant relaxation time, on HSE06's bands with spin–orbit coupling, as our own script fitted them to its levels and r²SCAN's", "program": "The DFT code and BoltzTraP2 26.3.1", "known_error": "In our tests on 16 doped crystals with gaps under 1 eV in r²SCAN, it missed 66 measured coefficients by 20 μV/K in the median, and nine in ten by under 70."}, "notes": ["BoltzTraP2 interpolated the bands from 139 k-points that symmetry leaves distinct, and misses further points near the edges by about 1 meV.", "Each mass is that of one parabolic band with as many holes and the same conductivity or Seebeck coefficient.", "The values without an axis are for grains of all orientations side by side.", "While one sign of carrier conducts, the coefficient depends on how the relaxation time changes with energy, and not on its length. The second set of values has scattering in proportion to the density of states, which in doped crystals missed measurements by more, nearly always falling short, and sometimes had the wrong sign.", "Doping only moves the Fermi level in the static crystal's bands, which is crude at 10²¹ per cm³. Phonon drag and polarons are left out, and whether the crystal can be so doped or so heated isn't calculated.", "The remaining notes are on the crystal's structure and ground state.", "r²SCAN+rVV10 puts Cu's and Ag's filled d levels too high, so such a compound's gap is typically 0.6 to 1.1 eV too narrow, and can close.", "With spin–orbit coupling a gap in r²SCAN+rVV10 is usually too narrow, so it needn't be nearer the real one than the gap without."], "caution": "Some of these results are doubtful; see the notes after them.", "values": {"net_doping_per_cm3": [1e+18, 1e+19, 1e+20, 1e+21], "seebeck_coefficient_microvolt_per_K": {"300 K": [384, 215, 104, 46], "600 K": [540, 348, 184, 84], "900 K": [600, 430, 248, 113]}, "seebeck_coefficient_with_scattering_by_density_of_states_microvolt_per_K": {"300 K": [270, 104, 49, -11], "600 K": [411, 224, 93, 2], "900 K": [313, 302, 137, 23]}, "seebeck_coefficient_by_axis_microvolt_per_K": {"a": {"300 K": [372, 206, 104, 52], "600 K": [536, 345, 186, 90], "900 K": [601, 433, 253, 119]}, "c": {"300 K": [413, 234, 104, 33], "600 K": [547, 353, 180, 68], "900 K": [597, 424, 238, 99]}}, "conductivity_over_relaxation_time_1e18_per_ohm_m_s": {"300 K": [0.061, 0.55, 4.6, 38], "600 K": [0.049, 0.48, 4.5, 36], "900 K": [0.044, 0.43, 4.1, 33]}, "conductivity_over_relaxation_time_by_axis_1e18_per_ohm_m_s": {"a": {"300 K": [0.066, 0.57, 4.5, 40], "600 K": [0.049, 0.48, 4.4, 38], "900 K": [0.044, 0.43, 4.1, 35]}, "c": {"300 K": [0.053, 0.51, 4.9, 35], "600 K": [0.048, 0.48, 4.6, 33], "900 K": [0.044, 0.43, 4.1, 30]}}, "undoped_seebeck_coefficient_microvolt_per_K": {"600 K": -486, "900 K": -321}, "undoped_seebeck_coefficient_with_scattering_by_density_of_states_microvolt_per_K": {"600 K": -753, "900 K": -504}, "undoped_seebeck_coefficient_by_axis_microvolt_per_K": {"a": {"600 K": -500, "900 K": -339}, "c": {"600 K": -457, "900 K": -279}}, "undoped_conductivity_over_relaxation_time_1e18_per_ohm_m_s": {"600 K": 0.00036, "900 K": 0.014}, "undoped_conductivity_over_relaxation_time_by_axis_1e18_per_ohm_m_s": {"a": {"600 K": 0.00037, "900 K": 0.014}, "c": {"600 K": 0.00034, "900 K": 0.012}}, "undoped_carriers_of_each_sign_per_cm3": {"600 K": 1500000000000000.0, "900 K": 7.2e+16}, "fermi_level_below_the_valence_band_top_eV": {"300 K": [-0.04, 0.02, 0.13, 0.38], "600 K": [-0.17, -0.04, 0.1, 0.36], "900 K": [-0.33, -0.14, 0.05, 0.33]}, "conductivity_mass_in_electron_masses": {"300 K": [0.46, 0.51, 0.61, 0.74], "600 K": [0.58, 0.59, 0.63, 0.78], "900 K": [0.65, 0.65, 0.68, 0.84]}, "seebeck_mass_in_electron_masses": {"300 K": [0.43, 0.51, 0.82, 1.6], "600 K": [0.72, 0.74, 0.9, 1.5], "900 K": [0.93, 0.94, 1.0, 1.4]}, "highest_power_factor_over_relaxation_time_1e10_W_per_m_K2_s": {"300 K": 8.2, "600 K": 25, "900 K": 43}, "doping_at_that_power_factor_per_cm3": {"300 K": 1e+21, "600 K": 1e+21, "900 K": 9e+20}, "seebeck_coefficient_at_that_power_factor_microvolt_per_K": {"300 K": 46, "600 K": 84, "900 K": 118}, "with_a_coefficient_of_at_least_100_microvolt_per_K": {"highest_power_factor_over_relaxation_time_1e10_W_per_m_K2_s": {"300 K": 5.1, "600 K": 23}, "doping_at_that_power_factor_per_cm3": {"300 K": 1e+20, "600 K": 6e+20}, "seebeck_coefficient_at_that_power_factor_microvolt_per_K": {"300 K": 101, "600 K": 101}}, "gap_of_these_bands_eV": 0.9}, "structure": {"cell": {"a": 6.269, "c": 12.613}, "sites": [["Ag", "4d", 0, 0.5, 0.25], ["Cd", "2a", 0, 0, 0], ["Si", "2b", 0, 0, 0.5], ["Te", "8i", 0.2276, 0.2276, 0.3785]], "relaxed_in": "r²SCAN+rVV10", "starting_structure": "a calculated one, made by putting other elements into a structure from the Materials Project or the Crystallography Open Database and relaxing it with the learned potential PET-OMat"}, "ground_state": {"method": "r²SCAN+rVV10", "program": "dft", "energy_above_hull_meV_per_atom": 13, "magnetic_order": "none"}, "notes_on_the_results": {"notes": ["The bands are r²SCAN's, corrected by a fit to HSE06's own levels at 35 k-points. Near the edges the fit misses a point that is left out of it by about 2 meV, on average.", "The bands have a gap of 0.90 eV, against a gap of 0.49 eV in r²SCAN with spin–orbit coupling. HSE06 was made self-consistent on a thin k-mesh, which can widen a narrow gap by about 0.05 eV.", "Within 0.3 eV of their top, the valence bands have maxima at Γ (one valley) and at Γ (one valley, 0.11 eV lower).", "The undoped crystal's own electrons and holes change the coefficient by 10 μV/K or more up to 10¹⁸ per cm³ at 900 K, and the second set's often at heavier doping and lower temperature too. Those values hang on the gap, and on giving electrons and holes the same relaxation time.", "The undoped values hang on the gap, and the coefficient above all on the assumption that electrons and holes have the same relaxation time. At 600 and 900 K they hold only for a perfect crystal, since a real one's defects can outnumber so few carriers. At 300 K the gap is too wide for the sums to give them.", "The highest power factor is sought among the dopings of 10¹⁷ to 10²¹ per cm³ that give the coefficient the carriers' own sign, and leave the Fermi level within 0.5 eV of the gap. At 300 and 600 K it is still rising at one of those limits. At 300 and 600 K its coefficient is under 100 μV/K in size, so the carriers' own conduction of heat would leave a poor thermoelectric."]}, "run_times": {"this_property": ["r²SCAN single point, 2 runs (8 atoms): 8 s (36 k-points) and 8 s (147 k-points) on 4 vCPUs (AMD EPYC).", "r²SCAN single point with band energies, 4 runs (8 atoms, 5×5×5 k-mesh): from 7 s (bands at 11 k-points) to 16 s (bands at 61 k-points) on 4 vCPUs, summing to 44 s.", "r²SCAN+SOC single point with band energies, 4 runs (8 atoms, 75 k-points): from 20 s (bands at 20 k-points) to 45 s (bands at 79 k-points) on 16 vCPUs (AMD EPYC), summing to 1.9 min.", "r²SCAN+SOC single point with band energies (8 atoms, 75 k-points, bands at 5 k-points): 32 s on 4 vCPUs (AMD EPYC).", "Gaussian-process model of a hybrid's correction to the bands, 3 runs: 2 s each on 4 vCPUs, summing to 6 s.", "HSE06+SOC single point with band energies, 2 runs (8 atoms, 16 k-points, light settings): 3.5 min (bands at 12 k-points) and 4.5 min (bands at 18 k-points) on 16 vCPUs (AMD EPYC).", "BoltzTraP2, band interpolation and Boltzmann transport (8 atoms, 10 bands, 139 irreducible k-points): 9 s on 4 vCPUs (AMD EPYC).", "BoltzTraP2, band interpolation and search for valleys (8 atoms, 10 bands, 139 irreducible k-points): 8 s on 4 vCPUs (AMD EPYC).", "Together these used 2.8 vCPU-hours."]}}